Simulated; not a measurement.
{"series": "Crystals in P-6 with 1+3+3 As, 3+3+3+3 Ni and 1+1 X in the primitive cell: Hall coefficients", "what_changes": "the element X, and at times its site or the structure's type", "about": "These values are gathered from the members' own records, and the series may have further members that aren't given here. A pair of members is compared in the methods that have both. The methods disagree on it if two put it in opposite orders, each by more than any stated margin, and it's otherwise too close to tell if one is within that margin. Signs are counted likewise. A percentage is null where the mean size is within the margin. Agreement between methods doesn't show that they're right.", "quantities": [{"quantity": "the mean weak-field Hall coefficient at 295 K, for equal mean free paths, in 1e-10 m³/C", "methods_and_checks": ["Plane-wave PAW DFT, on perfect crystals at zero pressure, some of which may really be disordered, or stable only at another pressure or temperature. The main method is r²SCAN. Every method takes the main one's 0 K lattice. The transport is semiclassical, and the scattering isn't calculated: all states are assumed to have equal paths. The mean is a third of the Hall tensor's trace, and is negative for electrons. Our Hall coefficients missed their lab check, which was fixed beforehand for equal paths. In 15 nonmagnetic compounds at room temperature, two of them silicides and none an aluminide, the main method's differed from the measured ones by a median 59%, with one sign wrong, and 5 of 14 elements' signs were wrong too. For equal times the compounds' differed by 57%, with no sign wrong. With the phonons' own scattering they differed by 39%, with no sign wrong, in the 14 that gave a value. Most of the measurements are of films or were read off figures, and three doubtful ones were left out. Other studies of three of our worst misses, which we looked for only afterwards, differ from those used by up to tenfold and lie nearer to ours, so these figures may overstate our errors up to twofold."], "members": [{"member": "K2Ni12As7 (P-6)", "note": "In HSE06 the program warned of a possible lower state, with a gap or unpaired spins, though true metals can get that warning too. None was searched for. The mean Hall coefficient's sign depends on the scattering: r²SCAN's for equal paths is the opposite of that for equal times, and so may be wrong. In r²SCAN its bands' parts of the mean Hall coefficient for equal paths nearly cancel, so unequal scattering could change even its sign. In r²SCAN its ρλ differs 3.9-fold between directions, so a polycrystal's Hall coefficient can lie far from this mean. In r²SCAN with spin–orbit coupling the Hall tensor's terms change sharply with energy, which our row of energies may not resolve, so at 295 K it may be 10% off or more.", "r²SCAN": -1.14, "PBEsol": -1.67, "LAK": -0.539, "HSE06": 0.118, "r²SCAN with spin–orbit coupling": -1.08}, {"member": "Ca2Ni12As7 (P-6)", "note": "In HSE06 the program warned of a possible lower state, with a gap or unpaired spins, though true metals can get that warning too. None was searched for. The mean Hall coefficient's sign depends on the scattering: r²SCAN's for equal paths is the opposite of that for equal times, and so may be wrong. In r²SCAN its bands' parts of the mean Hall coefficient for equal paths nearly cancel, so unequal scattering could change even its sign. In r²SCAN its ρλ differs 2.9-fold between directions, so a polycrystal's Hall coefficient can lie far from this mean. In PBEsol and r²SCAN with spin–orbit coupling the Hall tensor's terms change sharply with energy, which our row of energies may not resolve, so at 295 K it may be 10% off or more.", "r²SCAN": -0.492, "PBEsol": -0.501, "LAK": -0.554, "HSE06": -1.0, "r²SCAN with spin–orbit coupling": -0.533}, {"member": "Y2Ni12As7 (P-6)", "note": "In HSE06 the program warned of a possible lower state, with a gap or unpaired spins, though true metals can get that warning too. None was searched for. In r²SCAN its ρλ differs 3.4-fold between directions, so a polycrystal's Hall coefficient can lie far from this mean.", "r²SCAN": 7.43, "PBEsol": 8.65, "LAK": 7.92, "HSE06": 6.66, "r²SCAN with spin–orbit coupling": 7.69}, {"member": "Lu2Ni12As7 (P-6)", "note": "In HSE06 the program warned of a possible lower state, with a gap or unpaired spins, though true metals can get that warning too. None was searched for. In r²SCAN its ρλ differs 3.6-fold between directions, so a polycrystal's Hall coefficient can lie far from this mean.", "r²SCAN": 8.8, "PBEsol": 8.6, "LAK": 9.34, "HSE06": 7.2, "r²SCAN with spin–orbit coupling": 8.94}], "agreement": {"margin": 0.05, "all methods": {"on_each_member's_sign": {"agree": 3, "disagree": 1}, "on_each_pair's_order": {"agree": 4, "disagree": 1, "too_close_to_tell": 1}}, "PBEsol against r²SCAN": {"on_each_member's_sign": {"agree": 4, "disagree": 0}, "on_each_pair's_order": {"agree": 5, "disagree": 0, "too_close_to_tell": 1}, "mean_difference": 0.12, "mean_absolute_difference_as_percent_of_the_mean_size": 11.0, "mean_absolute_difference_in_changes_between_members_as_percent_of_their_mean_size": 14.4}, "LAK against r²SCAN": {"on_each_member's_sign": {"agree": 4, "disagree": 0}, "on_each_pair's_order": {"agree": 5, "disagree": 0, "too_close_to_tell": 1}, "mean_difference": 0.392, "mean_absolute_difference_as_percent_of_the_mean_size": 9.5, "mean_absolute_difference_in_changes_between_members_as_percent_of_their_mean_size": 5.4}, "HSE06 against r²SCAN": {"on_each_member's_sign": {"agree": 3, "disagree": 1}, "on_each_pair's_order": {"agree": 5, "disagree": 1}, "mean_difference": -0.405, "mean_absolute_difference_as_percent_of_the_mean_size": 23.2, "mean_absolute_difference_in_changes_between_members_as_percent_of_their_mean_size": 23.4}, "r²SCAN with spin–orbit coupling against r²SCAN": {"on_each_member's_sign": {"agree": 4, "disagree": 0}, "on_each_pair's_order": {"agree": 6, "disagree": 0}, "mean_difference": 0.105, "mean_absolute_difference_as_percent_of_the_mean_size": 2.8, "mean_absolute_difference_in_changes_between_members_as_percent_of_their_mean_size": 2.6}}}, {"quantity": "the mean weak-field Hall coefficient at 295 K, for equal relaxation times, in 1e-10 m³/C", "methods_and_checks": ["Plane-wave PAW DFT, on perfect crystals at zero pressure, some of which may really be disordered, or stable only at another pressure or temperature. The main method is r²SCAN. Every method takes the main one's 0 K lattice. The transport is semiclassical, and the scattering isn't calculated: all states are assumed to have equal times. The mean is a third of the Hall tensor's trace, and is negative for electrons. Our Hall coefficients missed their lab check, which was fixed beforehand for equal paths. In 15 nonmagnetic compounds at room temperature, two of them silicides and none an aluminide, the main method's differed from the measured ones by a median 59%, with one sign wrong, and 5 of 14 elements' signs were wrong too. For equal times the compounds' differed by 57%, with no sign wrong. With the phonons' own scattering they differed by 39%, with no sign wrong, in the 14 that gave a value. Most of the measurements are of films or were read off figures, and three doubtful ones were left out. Other studies of three of our worst misses, which we looked for only afterwards, differ from those used by up to tenfold and lie nearer to ours, so these figures may overstate our errors up to twofold."], "members": [{"member": "K2Ni12As7 (P-6)", "note": "In HSE06 the program warned of a possible lower state, with a gap or unpaired spins, though true metals can get that warning too. None was searched for. The mean Hall coefficient's sign depends on the scattering: r²SCAN's for equal paths is the opposite of that for equal times, and so may be wrong. In r²SCAN its bands' parts of the mean Hall coefficient for equal paths nearly cancel, so unequal scattering could change even its sign. In r²SCAN its ρλ differs 3.9-fold between directions, so a polycrystal's Hall coefficient can lie far from this mean. In r²SCAN with spin–orbit coupling the Hall tensor's terms change sharply with energy, which our row of energies may not resolve, so at 295 K it may be 10% off or more.", "r²SCAN": 0.109, "PBEsol": -0.474, "LAK": 0.574, "HSE06": 0.873, "r²SCAN with spin–orbit coupling": 0.084}, {"member": "Ca2Ni12As7 (P-6)", "note": "In HSE06 the program warned of a possible lower state, with a gap or unpaired spins, though true metals can get that warning too. None was searched for. The mean Hall coefficient's sign depends on the scattering: r²SCAN's for equal paths is the opposite of that for equal times, and so may be wrong. In r²SCAN its bands' parts of the mean Hall coefficient for equal paths nearly cancel, so unequal scattering could change even its sign. In r²SCAN its ρλ differs 2.9-fold between directions, so a polycrystal's Hall coefficient can lie far from this mean. In PBEsol and r²SCAN with spin–orbit coupling the Hall tensor's terms change sharply with energy, which our row of energies may not resolve, so at 295 K it may be 10% off or more.", "r²SCAN": 0.175, "PBEsol": 0.114, "LAK": -0.012, "HSE06": -0.454, "r²SCAN with spin–orbit coupling": 0.272}, {"member": "Y2Ni12As7 (P-6)", "note": "In HSE06 the program warned of a possible lower state, with a gap or unpaired spins, though true metals can get that warning too. None was searched for. In r²SCAN its ρλ differs 3.4-fold between directions, so a polycrystal's Hall coefficient can lie far from this mean.", "r²SCAN": 3.88, "PBEsol": 5.62, "LAK": 4.46, "HSE06": 0.399, "r²SCAN with spin–orbit coupling": 4.04}, {"member": "Lu2Ni12As7 (P-6)", "note": "In HSE06 the program warned of a possible lower state, with a gap or unpaired spins, though true metals can get that warning too. None was searched for. In r²SCAN its ρλ differs 3.6-fold between directions, so a polycrystal's Hall coefficient can lie far from this mean.", "r²SCAN": 6.41, "PBEsol": 7.24, "LAK": 7.34, "HSE06": 2.11, "r²SCAN with spin–orbit coupling": 6.59}], "agreement": {"margin": 0.05, "all methods": {"on_each_member's_sign": {"agree": 2, "disagree": 2}, "on_each_pair's_order": {"agree": 4, "disagree": 2}}, "PBEsol against r²SCAN": {"on_each_member's_sign": {"agree": 3, "disagree": 1}, "on_each_pair's_order": {"agree": 6, "disagree": 0}, "mean_difference": 0.482, "mean_absolute_difference_as_percent_of_the_mean_size": 30.4, "mean_absolute_difference_in_changes_between_members_as_percent_of_their_mean_size": 34.8}, "LAK against r²SCAN": {"on_each_member's_sign": {"agree": 3, "disagree": 0, "too_close_to_tell": 1}, "on_each_pair's_order": {"agree": 5, "disagree": 1}, "mean_difference": 0.447, "mean_absolute_difference_as_percent_of_the_mean_size": 20.4, "mean_absolute_difference_in_changes_between_members_as_percent_of_their_mean_size": 15.3}, "HSE06 against r²SCAN": {"on_each_member's_sign": {"agree": 3, "disagree": 1}, "on_each_pair's_order": {"agree": 4, "disagree": 2}, "mean_difference": -1.91, "mean_absolute_difference_as_percent_of_the_mean_size": 86.8, "mean_absolute_difference_in_changes_between_members_as_percent_of_their_mean_size": 79.8}, "r²SCAN with spin–orbit coupling against r²SCAN": {"on_each_member's_sign": {"agree": 4, "disagree": 0}, "on_each_pair's_order": {"agree": 6, "disagree": 0}, "mean_difference": 0.103, "mean_absolute_difference_as_percent_of_the_mean_size": 4.4, "mean_absolute_difference_in_changes_between_members_as_percent_of_their_mean_size": 3.0}}}, {"quantity": "the transverse magnetoresistance at 295 K, in 10 T and for a path of 10 nm, in %", "methods_and_checks": ["Plane-wave PAW DFT, on perfect crystals at zero pressure, some of which may really be disordered, or stable only at another pressure or temperature. The main method is r²SCAN. Every method takes the main one's 0 K lattice. The transport is semiclassical, and the scattering isn't calculated: all states are assumed to have equal paths. It's a mean over three axes at right angles, and has no lab check."], "members": [{"member": "K2Ni12As7 (P-6)", "note": "In HSE06 the program warned of a possible lower state, with a gap or unpaired spins, though true metals can get that warning too. None was searched for.", "r²SCAN": 2.5, "PBEsol": 2.6, "LAK": 2.6, "HSE06": 2.5, "r²SCAN with spin–orbit coupling": 2.7}, {"member": "Ca2Ni12As7 (P-6)", "note": "In HSE06 the program warned of a possible lower state, with a gap or unpaired spins, though true metals can get that warning too. None was searched for.", "r²SCAN": 2.7, "PBEsol": 2.7, "LAK": 2.6, "HSE06": 2.4, "r²SCAN with spin–orbit coupling": 2.7}, {"member": "Y2Ni12As7 (P-6)", "note": "In HSE06 the program warned of a possible lower state, with a gap or unpaired spins, though true metals can get that warning too. None was searched for.", "r²SCAN": 2.2, "PBEsol": 2.5, "LAK": 2.0, "HSE06": 1.6, "r²SCAN with spin–orbit coupling": 2.2}, {"member": "Lu2Ni12As7 (P-6)", "note": "In HSE06 the program warned of a possible lower state, with a gap or unpaired spins, though true metals can get that warning too. None was searched for.", "r²SCAN": 2.6, "PBEsol": 2.8, "LAK": 2.4, "HSE06": 1.7, "r²SCAN with spin–orbit coupling": 2.6}], "agreement": {"margin": 0.01, "all methods": {"on_each_member's_sign": {"agree": 4, "disagree": 0}, "on_each_pair's_order": {"agree": 3, "disagree": 3}}, "PBEsol against r²SCAN": {"on_each_member's_sign": {"agree": 4, "disagree": 0}, "on_each_pair's_order": {"agree": 5, "disagree": 1}, "mean_difference": 0.15, "mean_absolute_difference_as_percent_of_the_mean_size": 6.0, "mean_absolute_difference_in_changes_between_members_as_percent_of_their_mean_size": 62.5}, "LAK against r²SCAN": {"on_each_member's_sign": {"agree": 4, "disagree": 0}, "on_each_pair's_order": {"agree": 4, "disagree": 1, "too_close_to_tell": 1}, "mean_difference": -0.1, "mean_absolute_difference_as_percent_of_the_mean_size": 6.0, "mean_absolute_difference_in_changes_between_members_as_percent_of_their_mean_size": 62.5}, "HSE06 against r²SCAN": {"on_each_member's_sign": {"agree": 4, "disagree": 0}, "on_each_pair's_order": {"agree": 4, "disagree": 2}, "mean_difference": -0.45, "mean_absolute_difference_as_percent_of_the_mean_size": 18.0, "mean_absolute_difference_in_changes_between_members_as_percent_of_their_mean_size": 187.5}, "r²SCAN with spin–orbit coupling against r²SCAN": {"on_each_member's_sign": {"agree": 4, "disagree": 0}, "on_each_pair's_order": {"agree": 4, "disagree": 1, "too_close_to_tell": 1}, "mean_difference": 0.05, "mean_absolute_difference_as_percent_of_the_mean_size": 2.0, "mean_absolute_difference_in_changes_between_members_as_percent_of_their_mean_size": 37.5}}}]}